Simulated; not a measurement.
{"formula": "Cs2SnS3", "space_group": "C2/m", "property": "electric field gradients and quadrupole couplings", "method": {"name": "r²SCAN+rVV10", "program": "dft", "known_error": "In our tests on 74 crystals, 83 quadrupole couplings of various elements lay typically 10% from the measured ones, and within 25% four times in five, though small ones can be far off."}, "notes": ["The gradients are for atoms at rest. Vzz is the tensor's principal value of largest size. A coupling is the size of eQVzz/h, for the isotope's tabulated quadrupole moment Q (Stone, IAEA, INDC(NDS)-0833, 2021). A site's number counts its element's sites in the structure's order.", "Spin–orbit coupling is left out, which can move the gradients at and beside Sn. In our tests it moved some heavy elements' by next to nothing, and Bi's in Bi₂Se₃ by over half.", "The remaining notes are on the crystal's structure and ground state.", "The gap in r²SCAN+rVV10 is typically 20 to 30% too narrow, by our tests."], "caution": "Some of these results are doubtful; see the notes after them.", "values": {"sites": {"Cs1": {"Vzz_1e21_V_per_m2": 6.18, "asymmetry": 0.4, "isotope": "133Cs", "quadrupole_coupling_size_MHz": 0.513, "highest_NQR_line_MHz": 0.108}, "Cs2": {"Vzz_1e21_V_per_m2": 6.01, "asymmetry": 0.24, "isotope": "133Cs", "quadrupole_coupling_size_MHz": 0.499, "highest_NQR_line_MHz": 0.106}, "Sn": {"Vzz_1e21_V_per_m2": -14.6, "asymmetry": 0.89}, "S1": {"Vzz_1e21_V_per_m2": -12.7, "asymmetry": 0.49, "Vzz_axis": "at 90° to its shortest bond (to Sn)", "isotope": "33S", "quadrupole_coupling_size_MHz": 21.3, "highest_NQR_line_MHz": 11.1}, "S2": {"Vzz_1e21_V_per_m2": 15.9, "asymmetry": 0.15, "Vzz_axis": "towards a neighbouring Sn", "isotope": "33S", "quadrupole_coupling_size_MHz": 26.6, "highest_NQR_line_MHz": 13.4}, "S3": {"Vzz_1e21_V_per_m2": 16.5, "asymmetry": 0.1, "Vzz_axis": "along c (towards a neighbouring Sn)", "isotope": "33S", "quadrupole_coupling_size_MHz": 27.8, "highest_NQR_line_MHz": 13.9}}}, "structure": {"cell": {"a": 14.171, "b": 7.244, "c": 10.157, "beta": 124.76}, "sites": [["Cs", "4i", 0.0808, 0, 0.3609], ["Cs", "4i", 0.307, 0, 0.1848], ["Sn", "4i", 0.3787, 0, 0.811], ["S", "4g", 0, 0.25, 0], ["S", "4i", 0.1995, 0, 0.7726], ["S", "4i", 0.3862, 0, 0.5869]], "relaxed_in": "r²SCAN+rVV10", "starting_structure": "a guess, made by putting other elements into another crystal's structure, and relaxing or resizing it with learned potentials"}, "ground_state": {"method": "r²SCAN+rVV10", "program": "dft", "energy_above_hull_meV_per_atom": 0, "magnetic_order": "none"}, "notes_on_the_results": {"notes": ["By Löwdin's projections, S1's p orbital along the axis of Vzz holds 1.78 electrons, and the two across it 1.44 each on average; S2's p orbital along the axis of Vzz holds 1.30 electrons, and the two across it 1.71 each on average; S3's p orbital along the axis of Vzz holds 1.29 electrons, and the two across it 1.71 each on average. These counts move charge from anions to cations, so they compare only between sites with like neighbours, and to about 0.03 electron. In our tests such counts followed large changes of a gradient, but not always those of about 10%.", "Where the asymmetry is near 1, Vzz's sign and axis say little.", "The remaining notes are on the crystal's structure and ground state.", "The crystal's relaxation began in space group P-1 with 12 atoms in the primitive cell, and ended within 0.03 Å of the higher symmetry of space group C2/m."]}, "run_times": {"this_property": ["r²SCAN+rVV10 single point with electric field gradients (12 atoms, 100 k-points): 24 s on 16 vCPUs (Intel Xeon).", "r²SCAN+rVV10 single point (12 atoms, 100 k-points): 10 s on 16 vCPUs (AMD EPYC).", "Together these used 9.1 vCPU-minutes."]}}